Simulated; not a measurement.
{"material": "amorphous Hf₉₃Al₇ oxide", "family": "amorphous high-κ oxides", "design": {"base": "Hf", "second": "Al", "second_percent": 7, "third": null, "third_percent": 0, "fourth": null, "fourth_percent": 0, "nitrogen": 0}, "nominal_atomic_percent": {"Al": 2.36, "Hf": 31.37, "O": 66.27}, "method": "One cell of this glass, which learned potentials quenched from the melt and DFT then relaxed. One cell's values scatter about the glass's. Springs kept the hot anions from pairing. So fast a quench leaves more disorder than a real glass has, and the composition may really crystallise or unmix. VASP then calculated the cells in r²SCAN+rVV10 at one k-point, without spin. A cell counts as relaxed if no force is over 0.15 eV/Å. A learned potential proposes how the ions follow a strain or a field, and directions in which it slides are pinned. That can leave one cell's modulus a fifth too high. The moduli are Voigt's averages, an upper bound. Neighbours are counted within 1.32 times the cation's usual distance to its three nearest anions, and their means are over the cations. The mean bond length averages each kind of bond's median. The formation energy is from the elements' crystals and molecules, whose runs had their own cutoff and k-meshes, with no correction. The electrons' responses are plain r²SCAN's. The spectrum is of independent electrons on a finer mesh, with the empty bands raised by HSE06's shift. Tauc's line is fitted where α is 30,000 to 200,000 per cm, and no gap is given where it ends well below the cells' lowest transitions. The index is at 633 nm, from ε∞ in a finite field, with that spectrum's dispersion.", "check_against_measurements": {"summary": "Against measurements on dense films and bulk glasses of oxides and oxynitrides, this method's mean error, and its root-mean-square error in a change, were: density 1% low and 5% (45 cases); Young's modulus 18% low and 21% (29 cases); index 1% high and 3% (34 cases); dielectric constant κ 3% low and 37% (76 cases); Tauc gap 13% low and 23% (31 cases, and 1 with no value). Over amorphous materials of all sorts, they were 1% high and 2% for 50 bond lengths, and 1% high and 13% for 53 coordination numbers. No formation energy or thermal conductivity was compared.", "properties": {"density": {"bar": "met", "least_change_taken_as_resolved": "12%"}, "Young's modulus": {"bar": "missed, with an error in a change of 21% (23% among films), against a bar of 11% and 64% for predicting no change", "least_change_taken_as_resolved": "26%"}, "refractive index": {"bar": "missed, with an error in a change of 4.1% among films, against a bar of 3.5% and 19% for predicting no change", "least_change_taken_as_resolved": "7%"}, "dielectric constant κ": {"bar": "missed, with an error in a change of 37% (45% among films), against a bar of 15% and 90% for predicting no change", "least_change_taken_as_resolved": "57%"}, "Tauc gap": {"bar": "missed, with an error in a change of 23%, against a bar of 9% and 39% for predicting no change", "least_change_taken_as_resolved": "26%"}, "mean bond length": {"bar": "missed, with an error in a change of 2.7% among films, against a bar of 2% and 22% for predicting no change", "least_change_taken_as_resolved": "4%"}, "mean coordination number": {"bar": "missed, with an error in a change of 13% (15% among films), against a bar of 10% and 69% for predicting no change", "least_change_taken_as_resolved": "17%"}}}, "atoms_in_the_cell": {"Al": 4, "Hf": 30, "O": 66}, "density_g_per_cm3": 9.548, "youngs_modulus_gpa": 190.192, "mean_coordination": 6.647, "mean_bond_length_angstrom": 2.101, "formation_energy_ev_per_atom": -3.706, "static_dielectric_constant": 20.453, "refractive_index": 2.118, "tauc_gap_ev": 5.281, "bulk_modulus_gpa": 153.037, "shear_modulus_gpa": 73.554, "electronic_dielectric_constant": 4.361, "hse06_gap_between_levels_at_gamma_ev": 5.368, "failures": [], "structure_from_the_learned_potential": {"cubic_cell_side_angstrom": 10.453, "positions_angstrom": {"Al": [[9.622, 0.068, 0.4], [6.579, 6.727, 3.445], [8.99, 7.965, 1.979], [1.276, 0.287, 8.489]], "Hf": [[6.785, 1.857, 0.121], [1.899, 3.145, 8.229], [5.124, 3.837, 8.427], [3.569, 2.259, 5.506], [1.503, 8.14, 10.341], [10.317, 5.625, 10.052], [7.267, 6.393, 7.515], [5.185, 0.256, 2.738], [3.458, 5.331, 0.64], [2.472, 5.179, 5.63], [8.338, 10.002, 8.035], [6.863, 5.27, 0.586], [3.138, 2.011, 0.788], [8.963, 3.143, 8.501], [3.76, 7.752, 8.083], [6.543, 8.613, 0.205], [2.095, 9.129, 5.513], [9.162, 8.603, 4.982], [0.67, 5.941, 2.943], [4.734, 0.305, 8.114], [10.282, 3.077, 1.291], [1.3, 0.189, 2.736], [7.137, 1.615, 6.07], [3.695, 7.781, 2.973], [8.413, 0.812, 3.456], [0.389, 1.422, 5.718], [10.333, 6.359, 6.952], [5.391, 3.8, 3.187], [8.716, 4.191, 4.651], [5.648, 8.818, 5.478]], "O": [[9.657, 7.192, 3.507], [9.826, 1.036, 1.972], [2.761, 7.259, 1.261], [5.275, 1.985, 6.623], [2.34, 9.276, 8.921], [1.912, 8.691, 3.501], [10.048, 10.219, 9.113], [2.832, 6.599, 9.401], [8.618, 5.873, 5.957], [10.412, 7.086, 1.13], [7.017, 5.063, 3.808], [7.273, 7.833, 4.747], [7.117, 0.824, 1.951], [0.022, 10.215, 4.355], [7.785, 1.552, 8.057], [5.306, 8.783, 1.832], [3.849, 9.427, 6.709], [8.602, 3.187, 6.444], [5.17, 5.794, 1.978], [9.885, 4.303, 2.895], [0.277, 7.272, 8.932], [3.811, 3.674, 1.806], [2.993, 1.397, 7.509], [4.655, 1.933, 3.761], [0.737, 9.683, 0.986], [2.223, 0.803, 4.734], [1.7, 3.068, 5.827], [2.545, 6.087, 3.676], [1.865, 1.429, 9.752], [6.573, 3.464, 1.503], [5.129, 5.265, 9.869], [3.151, 0.219, 2.008], [8.949, 1.913, 10.418], [5.001, 1.265, 0.974], [5.043, 7.098, 4.279], [7.121, 3.667, 9.477], [1.508, 2.215, 2.006], [1.01, 10.204, 6.812], [0.486, 5.326, 5.052], [0.2, 1.986, 7.732], [6.57, 0.101, 4.498], [1.189, 4.997, 7.56], [9.709, 2.254, 4.302], [8.76, 0.2, 6.039], [4.917, 8.996, 9.29], [8.56, 9.061, 0.604], [6.368, 10.111, 7.037], [5.184, 1.949, 9.187], [8.556, 9.31, 3.119], [4.203, 9.449, 4.191], [7.016, 10.324, 9.656], [2.758, 7.116, 6.36], [7.083, 6.956, 9.586], [9.032, 5.311, 8.39], [3.152, 3.676, 9.776], [4.005, 4.137, 4.711], [1.282, 4.915, 1.117], [8.542, 8.149, 7.18], [6.309, 4.741, 7.16], [0.415, 7.933, 5.817], [3.543, 4.062, 7.19], [8.862, 4.815, 0.637], [7.237, 2.639, 4.265], [7.413, 7.042, 1.82], [5.561, 7.421, 7.104], [0.259, 3.629, 9.675]]}}, "structure_relaxed_by_dft": {"cubic_cell_side_angstrom": 10.427, "positions_angstrom": {"Al": [[9.609, 0.073, 0.397], [6.517, 6.706, 3.407], [8.969, 7.944, 1.961], [1.288, 0.304, 8.454]], "Hf": [[6.772, 1.838, 0.108], [1.893, 3.142, 8.224], [5.108, 3.828, 8.412], [3.553, 2.239, 5.494], [1.496, 8.13, 10.306], [10.316, 5.611, 9.998], [7.257, 6.38, 7.485], [5.175, 0.242, 2.736], [3.449, 5.315, 0.663], [2.471, 5.154, 5.603], [8.32, 9.979, 8.017], [6.856, 5.245, 0.583], [3.149, 2.002, 0.792], [8.939, 3.149, 8.471], [3.748, 7.715, 8.068], [6.528, 8.574, 0.209], [2.086, 9.113, 5.502], [9.128, 8.578, 4.955], [0.677, 5.939, 2.922], [4.717, 0.287, 8.117], [10.264, 3.076, 1.28], [1.291, 0.203, 2.739], [7.114, 1.62, 6.062], [3.677, 7.768, 2.973], [8.39, 0.814, 3.442], [0.365, 1.433, 5.716], [10.323, 6.357, 6.929], [5.402, 3.778, 3.203], [8.713, 4.204, 4.631], [5.633, 8.797, 5.47]], "O": [[9.625, 7.165, 3.484], [9.804, 1.048, 1.961], [2.742, 7.246, 1.266], [5.245, 1.968, 6.621], [2.351, 9.261, 8.894], [1.888, 8.668, 3.494], [10.037, 10.196, 9.09], [2.794, 6.574, 9.389], [8.608, 5.874, 5.925], [10.385, 7.065, 1.105], [7.012, 5.062, 3.788], [7.236, 7.813, 4.704], [7.102, 0.815, 1.934], [0.001, 10.204, 4.343], [7.742, 1.561, 8.049], [5.302, 8.739, 1.853], [3.841, 9.395, 6.706], [8.614, 3.176, 6.422], [5.174, 5.791, 2.004], [9.849, 4.307, 2.869], [0.272, 7.274, 8.881], [3.829, 3.657, 1.805], [2.958, 1.386, 7.502], [4.648, 1.911, 3.762], [0.735, 9.659, 0.997], [2.203, 0.798, 4.725], [1.694, 3.068, 5.818], [2.55, 6.061, 3.662], [1.86, 1.422, 9.747], [6.55, 3.443, 1.493], [5.11, 5.27, 9.853], [3.149, 0.21, 2.015], [8.931, 1.906, 10.378], [4.995, 1.22, 0.959], [5.005, 7.076, 4.296], [7.092, 3.662, 9.449], [1.519, 2.217, 2.01], [0.992, 10.177, 6.792], [0.491, 5.304, 5.019], [0.199, 1.972, 7.728], [6.565, 0.099, 4.493], [1.169, 4.973, 7.556], [9.684, 2.261, 4.279], [8.735, 0.214, 6.033], [4.905, 8.955, 9.29], [8.541, 9.04, 0.586], [6.352, 10.086, 7.027], [5.147, 1.945, 9.175], [8.537, 9.288, 3.091], [4.175, 9.431, 4.199], [6.991, 10.29, 9.623], [2.721, 7.09, 6.366], [7.074, 6.931, 9.549], [9.012, 5.306, 8.356], [3.148, 3.673, 9.762], [4.0, 4.112, 4.698], [1.287, 4.897, 1.115], [8.513, 8.135, 7.141], [6.304, 4.719, 7.139], [0.409, 7.919, 5.773], [3.533, 4.062, 7.174], [8.855, 4.784, 0.599], [7.215, 2.646, 4.257], [7.398, 7.017, 1.796], [5.543, 7.399, 7.096], [0.271, 3.61, 9.647]]}}, "run_times": ["melt and quench on the learned potential PET-MAD-S 1.6 (with VASP's single points, to correct its pressure), 5 runs (98 to 101 atoms): 4,622 to 7,135 s each on 4 vCPUs (AMD EPYC, Intel Xeon).", "r²SCAN+rVV10 relaxation in VASP, 6 runs (98 to 101 atoms): 293 to 741 s each on 16 vCPUs (AMD EPYC, Intel Xeon).", "r²SCAN response to a field in VASP, 4 runs (98 to 101 atoms): 791 to 1,799 s each on 16 vCPUs (AMD EPYC, Intel Xeon).", "r²SCAN+rVV10 force constants in VASP, 4 runs (98 to 101 atoms): 534 to 742 s each on 16 vCPUs (AMD EPYC, Intel Xeon).", "r²SCAN+rVV10 elastic constants in VASP, 6 runs (98 to 101 atoms): 730 to 1,464 s each on 16 vCPUs (AMD EPYC, Intel Xeon).", "HSE06 levels in VASP, 4 runs (98 to 101 atoms): 159 to 302 s each on 16 vCPUs (AMD EPYC, Intel Xeon).", "r²SCAN optical spectrum in VASP, 4 runs (98 to 101 atoms): 527 to 1,118 s each on 16 vCPUs (AMD EPYC).", "melt and quench on the learned potential PET-MAD-S 1.6 (101 atoms): 3,960 s on 4 vCPUs (Intel Xeon)."]}